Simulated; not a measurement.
{"formula": "Ba4SbPO", "space_group": "I4mm", "property": "Mössbauer parameters", "of": {"nucleus": "121Sb"}, "method": {"name": "r²SCAN+rVV10", "program": "dft", "known_error": "In our tests its isomer shifts missed 16 measured ones by 0.5 mm/s on average, and its quadrupole couplings missed 83 measured ones of various elements, three of them Sb's, by 10% in the median."}, "notes": ["The parameters are for atoms at rest. Velocities are for the γ ray of 37.13 keV. The coupling is eQVzz, for the ground level's tabulated quadrupole moment Q of −543 mb (Stone, IAEA, INDC(NDS)-0833, 2021).", "The isomer shift is against InSb, from the density at the nucleus by a straight line that is fitted to the measured shifts of 16 sites. In our tests that line put InSb itself at +0.47 mm/s, and not at zero. How well it ranks similar crystals hasn't been tested.", "Spin–orbit coupling is left out, which can move the gradients at and beside Sb. In our tests it moved some heavy elements' by next to nothing, and Bi's in Bi₂Se₃ by over half.", "The remaining notes are on the crystal's structure and ground state.", "Without spin–orbit coupling, a narrow gap in r²SCAN+rVV10 of a compound of Sb, Te, Hg or Tl can be too wide as well as too narrow.", "With spin–orbit coupling a gap in r²SCAN+rVV10 is usually too narrow, so it needn't be nearer the real one than the gap without."], "structure": {"cell": {"a": 5.131, "c": 18.069}, "sites": [["Ba", "2a", 0, 0, 0], ["Ba", "2a", 0, 0, 0.3591], ["Ba", "4b", 0, 0.5, 0.1623], ["Sb", "2a", 0, 0, 0.8057], ["P", "2a", 0, 0, 0.536], ["O", "2a", 0, 0, 0.1414]], "relaxed_in": "r²SCAN+rVV10", "starting_structure": "a calculated one from the Alexandria database"}, "values": {"sites": {"Sb": {"isomer_shift_mm_per_s": 1.28, "quadrupole_coupling_mm_per_s": 2.56, "Vzz_1e21_V_per_m2": -5.85, "asymmetry": 0, "Vzz_axis": "along c (towards a neighbouring Ba)"}}}, "ground_state": {"method": "r²SCAN+rVV10", "program": "dft", "energy_above_hull_meV_per_atom": 2, "magnetic_order": "none"}, "notes_on_the_results": {"notes": ["By Löwdin's projections, Sb's valence shell holds 1.53 s and 4.04 p electrons, of which the p orbital along the axis of Vzz holds 1.36 electrons, and the two across it 1.34 each on average. These counts move charge from anions to cations, so they compare only between sites with like neighbours, and to about 0.03 electron. In our tests an imbalance of under 0.2 electron followed the gradient poorly. In a few test crystals an s electron was worth about −19 mm/s of shift, and a p electron +1."]}, "run_times": {"this_property": ["r²SCAN+rVV10 single point with electric field gradients (7 atoms, 200 k-points): 18 s on 4 vCPUs (AMD EPYC).", "r²SCAN+rVV10 single point (7 atoms, 200 k-points): 20 s on 4 vCPUs (AMD EPYC).", "Together these used 2.5 vCPU-minutes."]}}